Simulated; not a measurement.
{"material": "amorphous SiO₂ on Ge₇Sn", "family": "amorphous insulators on silicon, germanium and other cubic channels", "design": {"channel": "Ge7Sn", "host": "Si", "guest": null, "share": 0.3, "nitrogen": 0}, "what": "one periodic stack of amorphous SiO₂ and Ge₇Sn(001), with two interfaces", "formula": "Sn12Ge76O114Si49", "method": "A stack is periodic, with two abrupt interfaces on Ge₇Sn(001), and has no native oxide, interlayer, hydrogen or fixed charge. The insulator has just enough extra anions to take the electrons of the faces' cut bonds. The channel is an unstrained, ordered cell of eight atoms, and not a random alloy. The insulator was melted and quenched between the faces by the learned potential PET-MAD, with every mass set to 25 u, under restraints that keep the channel whole, its back bonds free of anions, the anions apart and the film unpolarised. Then r²SCAN relaxed it for up to about eight steps at one k-point, with the channel's inner planes held, and lined up the two sides by the potentials at their atoms. The insulator's edges are medians over 6 cells of the glass alone, which PET-MAD quenched and r²SCAN relaxed. They are from PBE0 with 1/ε∞ of exact exchange, in one snapshot of PET-MAD's zero-point and 300 K vibrations. The channel's edges are HSE06's at r²SCAN's lattice, with the valence edge raised as spin–orbit coupling raises r²SCAN's. The code is our DFT code, but for the channel's lattice and spin–orbit shift and the glass's ε∞, which are VASP's.", "check_against_measurements": {"summary": "This method failed its check, against internal photoemission from one group on 12 channels and photoemission from seven groups on silicon. Between channels, a change in the insulator's conduction edge over the channel's valence edge was 0.68 eV off (root mean square), where 0.5 was allowed and predicting no change gives 0.70. A change of insulator was 0.69 eV off for electrons, against 0.64, and 0.87 for holes, against 0.92. Without silica, both were about twice as far off as predicting no change. Against internal photoemission, the conduction edges of insulators other than silica lay 0.5 eV too low on silicon, on average, and 0.5 eV too high on germanium. Barriers for holes were 0.7 eV too high on average, and Al₂O₃'s and HfO₂'s on silicon 0.9 to 2.3 eV too high. Nine of the alloy channels weren't compared, SiGe among them. The channel's gap, which the barrier for electrons subtracts, is unchecked, as are the density, the permittivity and the bonds.", "properties": {}}, "caveats": ["The potential feels no long-range field, and it sets where the ions near the interface end up, and so the interface's dipole. Melting eight pairs again in r²SCAN moved their mean barriers by up to 0.7 eV, and the standard errors leave that out.", "A stack has a gap if r²SCAN gives it over 0.3 eV at its one k-point. The others are averaged in, and the mean is unsound if they are the majority.", "By our own rule, a cell is partly crystallised if its cations' strongest Bragg peak is over half a perfect crystal's. Glassy ones have 0.15 to 0.4 of it, and some lie between.", "The hybrid's gaps of these glasses can miss those of real films by about 2 eV either way. Silica's is 9.9 eV against a measured 8.9 (Afanas'ev and Stesmans, 2000)."], "caution": "Some of these results are doubtful; see the notes after them.", "this_stack": {"electron_barrier_ev": 3.438, "hole_barrier_ev": 6.373, "r2scan_gap_at_one_k_point_ev": 0.027}, "mean_of_all_stacks": {"electron_barrier_ev": 4.811, "hole_barrier_ev": 5.0, "percent_with_a_gap": 50.0}, "partly_crystallised": false, "strongest_bragg_peak_of_the_cations": 0.193, "mean_atom_of_the_channel_faces": {"bonds_to_insulator_anions": 2.062, "bonds_to_insulator_cations": 0.0, "bonds_along_the_face": 0.0, "share_with_under_four_bonds": 0.125}, "largest_force_left_ev_angstrom": 0.091, "quench_ps": 13.8, "structure_from_learned_potential": {"lattice_angstrom": [[11.592, 0.0, 0.0], [0.0, 11.592, 0.0], [0.0, 0.0, 33.465]], "sites_fractional": [["Ge", 0.9914, 0.9714, 0.4367], ["Ge", 0.2021, 0.2065, 0.4347], ["Ge", 0.0061, 0.4617, 0.4366], ["Ge", 0.272, 0.7532, 0.4369], ["Ge", 0.4596, 0.9651, 0.437], ["Ge", 0.7695, 0.2974, 0.4476], ["Ge", 0.4922, 0.5006, 0.4322], ["Ge", 0.7536, 0.7793, 0.4339], ["Ge", 0.119, 0.3547, 0.3875], ["Sn", 0.3702, 0.1249, 0.3918], ["Ge", 0.1225, 0.8616, 0.3929], ["Sn", 0.3791, 0.632, 0.3835], ["Ge", 0.6284, 0.3753, 0.3948], ["Sn", 0.8625, 0.1257, 0.4007], ["Ge", 0.6151, 0.8792, 0.3912], ["Sn", 0.8803, 0.6203, 0.3979], ["Ge", 0.9897, 0.2413, 0.3467], ["Ge", 0.2423, 0.9914, 0.3478], ["Ge", 0.0012, 0.7458, 0.3479], ["Ge", 0.2417, 0.4898, 0.3466], ["Ge", 0.5071, 0.2538, 0.3486], ["Ge", 0.7425, 0.0012, 0.3493], ["Ge", 0.5103, 0.7615, 0.3431], ["Ge", 0.7482, 0.4981, 0.3493], ["Ge", 0.125, 0.125, 0.3045], ["Ge", 0.375, 0.375, 0.3045], ["Ge", 0.125, 0.625, 0.3045], ["Ge", 0.375, 0.875, 0.3045], ["Ge", 0.625, 0.125, 0.3045], ["Ge", 0.875, 0.375, 0.3045], ["Ge", 0.625, 0.625, 0.3045], ["Ge", 0.875, 0.875, 0.3045], ["Ge", 0.0041, 0.9959, 0.2627], ["Ge", 0.2459, 0.2541, 0.2627], ["Ge", 0.0041, 0.4959, 0.2627], ["Ge", 0.2459, 0.7541, 0.2627], ["Ge", 0.5041, 0.9959, 0.2627], ["Ge", 0.7459, 0.2541, 0.2627], ["Ge", 0.5041, 0.4959, 0.2627], ["Ge", 0.7459, 0.7541, 0.2627], ["Ge", 0.125, 0.375, 0.2179], ["Sn", 0.375, 0.125, 0.2179], ["Ge", 0.125, 0.875, 0.2179], ["Sn", 0.375, 0.625, 0.2179], ["Ge", 0.625, 0.375, 0.2179], ["Sn", 0.875, 0.125, 0.2179], ["Ge", 0.625, 0.875, 0.2179], ["Sn", 0.875, 0.625, 0.2179], ["Ge", 0.0041, 0.2541, 0.1732], ["Ge", 0.2459, 0.9959, 0.1732], ["Ge", 0.0041, 0.7541, 0.1732], ["Ge", 0.2459, 0.4959, 0.1732], ["Ge", 0.5041, 0.2541, 0.1732], ["Ge", 0.7459, 0.9959, 0.1732], ["Ge", 0.5041, 0.7541, 0.1732], ["Ge", 0.7459, 0.4959, 0.1732], ["Ge", 0.125, 0.125, 0.1313], ["Ge", 0.375, 0.375, 0.1313], ["Ge", 0.125, 0.625, 0.1313], ["Ge", 0.375, 0.875, 0.1313], ["Ge", 0.625, 0.125, 0.1313], ["Ge", 0.875, 0.375, 0.1313], ["Ge", 0.625, 0.625, 0.1313], ["Ge", 0.875, 0.875, 0.1313], ["Ge", 0.0043, 0.9961, 0.0867], ["Ge", 0.2631, 0.2362, 0.0893], ["Ge", 0.0087, 0.4936, 0.0917], ["Ge", 0.2425, 0.7592, 0.0876], ["Ge", 0.5034, 0.0018, 0.0867], ["Ge", 0.7497, 0.2494, 0.0932], ["Ge", 0.492, 0.51, 0.0906], ["Ge", 0.7533, 0.7534, 0.0895], ["Ge", 0.1451, 0.3757, 0.0542], ["Sn", 0.3764, 0.1125, 0.0302], ["Ge", 0.1487, 0.8988, 0.0403], ["Sn", 0.384, 0.6527, 0.0384], ["Ge", 0.6215, 0.3744, 0.0587], ["Sn", 0.8855, 0.1461, 0.0443], ["Ge", 0.6425, 0.8867, 0.0462], ["Sn", 0.9041, 0.6399, 0.0467], ["Ge", 0.0375, 0.2666, 0.0036], ["Ge", 0.205, 0.0616, 0.9632], ["Ge", 0.0473, 0.7433, 0.9955], ["Ge", 0.291, 0.4629, 0.0106], ["Ge", 0.5345, 0.2859, 0.9975], ["Ge", 0.755, 0.0177, 0.9996], ["Ge", 0.5105, 0.8155, 0.9934], ["Ge", 0.7366, 0.5102, 0.0233], ["O", 0.2175, 0.9999, 0.522], ["O", 0.4152, 0.0326, 0.5574], ["O", 0.6492, 0.298, 0.5776], ["O", 0.3729, 0.2223, 0.7507], ["O", 0.2574, 0.5545, 0.904], ["Si", 0.7547, 0.8497, 0.7944], ["O", 0.3939, 0.3631, 0.9048], ["O", 0.9178, 0.3139, 0.8219], ["O", 0.5952, 0.7459, 0.8692], ["O", 0.3372, 0.1734, 0.8646], ["O", 0.2515, 0.9021, 0.7261], ["O", 0.3758, 0.7616, 0.8506], ["O", 0.1275, 0.3202, 0.6308], ["O", 0.0264, 0.5122, 0.9241], ["Si", 0.333, 0.812, 0.7028], ["O", 0.3353, 0.4343, 0.7797], ["O", 0.0345, 0.128, 0.7115], ["O", 0.1173, 0.0845, 0.4415], ["O", 0.1677, 0.5146, 0.6694], ["Si", 0.6613, 0.2667, 0.6245], ["O", 0.3048, 0.032, 0.7872], ["Si", 0.4868, 0.1042, 0.5233], ["O", 0.4669, 0.8123, 0.7177], ["O", 0.7581, 0.922, 0.6253], ["Si", 0.0597, 0.3012, 0.829], ["Si", 0.5559, 0.9185, 0.7243], ["O", 0.85, 0.9685, 0.9618], ["O", 0.7676, 0.515, 0.5982], ["O", 0.6321, 0.6323, 0.7284], ["Si", 0.8184, 0.4593, 0.6388], ["Si", 0.9665, 0.9786, 0.7986], ["Si", 0.4139, 0.1028, 0.7709], ["O", 0.2444, 0.2799, 0.5633], ["Si", 0.4889, 0.6811, 0.8473], ["O", 0.9986, 0.1651, 0.594], ["O", 0.7135, 0.9078, 0.835], ["O", 0.4954, 0.0372, 0.4816], ["O", 0.5097, 0.1249, 0.8047], ["O", 0.5639, 0.5355, 0.4779], ["O", 0.6881, 0.2971, 0.4935], ["O", 0.6488, 0.082, 0.968], ["Si", 0.5823, 0.603, 0.9542], ["O", 0.4689, 0.9439, 0.9655], ["Si", 0.9691, 0.2199, 0.5505], ["O", 0.8331, 0.2165, 0.5444], ["Si", 0.733, 0.4134, 0.9426], ["Si", 0.7378, 0.6124, 0.565], ["O", 0.0151, 0.8969, 0.9149], ["Si", 0.021, 0.7875, 0.6729], ["O", 0.0315, 0.1407, 0.5173], ["O", 0.1922, 0.986, 0.8726], ["O", 0.1202, 0.4841, 0.4718], ["Si", 0.2149, 0.4934, 0.7924], ["O", 0.5384, 0.3431, 0.7835], ["Si", 0.6249, 0.6968, 0.7697], ["O", 0.6026, 0.9613, 0.9007], ["O", 0.845, 0.8956, 0.4432], ["O", 0.997, 0.8956, 0.7027], ["O", 0.6084, 0.5773, 0.0015], ["O", 0.363, 0.4439, 0.639], ["O", 0.8323, 0.3784, 0.9109], ["O", 0.2284, 0.2544, 0.484], ["O", 0.3373, 0.8511, 0.6568], ["Si", 0.3064, 0.3024, 0.5198], ["O", 0.8699, 0.8972, 0.7753], ["O", 0.1533, 0.5306, 0.7499], ["O", 0.4832, 0.0266, 0.7381], ["O", 0.7682, 0.5268, 0.6777], ["O", 0.4766, 0.1447, 0.9238], ["Si", 0.6579, 0.6107, 0.681], ["Si", 0.7256, 0.0206, 0.6575], ["O", 0.7796, 0.326, 0.6409], ["O", 0.7912, 0.8269, 0.9028], ["O", 0.2121, 0.0609, 0.598], ["Si", 0.6972, 0.2347, 0.5369], ["Si", 0.6474, 0.6225, 0.502], ["O", 0.2024, 0.4521, 0.9681], ["O", 0.8391, 0.0557, 0.6825], ["O", 0.6358, 0.8502, 0.7609], ["Si", 0.2608, 0.5292, 0.6269], ["O", 0.6695, 0.7406, 0.4774], ["Si", 0.2068, 0.1278, 0.8748], ["Si", 0.3886, 0.5029, 0.9041], ["O", 0.5517, 0.3205, 0.6483], ["O", 0.1255, 0.7934, 0.6404], ["O", 0.4538, 0.5555, 0.9434], ["Si", 0.4228, 0.3525, 0.7562], ["Si", 0.2136, 0.9378, 0.7712], ["Si", 0.4392, 0.2381, 0.889], ["O", 0.2683, 0.6515, 0.478], ["O", 0.3063, 0.444, 0.5173], ["O", 0.0423, 0.3328, 0.8788], ["O", 0.4469, 0.405, 0.7122], ["O", 0.2968, 0.6593, 0.621], ["O", 0.1475, 0.6725, 0.963], ["Si", 0.0642, 0.4036, 0.6621], ["O", 0.1391, 0.4175, 0.8212], ["Si", 0.009, 0.2469, 0.7365], ["Si", 0.1434, 0.3558, 0.5831], ["O", 0.3455, 0.4523, 0.4439], ["Si", 0.0891, 0.8921, 0.874], ["O", 0.4, 0.3626, 0.9986], ["O", 0.15, 0.7669, 0.8678], ["Si", 0.1543, 0.5507, 0.938], ["Si", 0.0767, 0.0066, 0.5196], ["Si", 0.9747, 0.3806, 0.9159], ["Si", 0.072, 0.0486, 0.6004], ["Si", 0.2461, 0.7376, 0.8341], ["O", 0.0359, 0.0093, 0.6438], ["Si", 0.549, 0.0317, 0.9386], ["O", 0.3702, 0.8552, 0.4571], ["O", 0.9214, 0.7551, 0.9641], ["O", 0.185, 0.158, 0.9217], ["O", 0.0362, 0.3513, 0.7044], ["O", 0.0816, 0.2605, 0.776], ["Si", 0.7828, 0.7855, 0.6283], ["O", 0.5215, 0.6662, 0.7991], ["Si", 0.5806, 0.2426, 0.8145], ["O", 0.6681, 0.1304, 0.6358], ["Si", 0.2577, 0.5109, 0.4774], ["O", 0.6383, 0.9581, 0.6892], ["Si", 0.285, 0.9881, 0.5642], ["O", 0.2221, 0.8217, 0.7967], ["O", 0.7147, 0.2233, 0.8073], ["O", 0.2429, 0.6099, 0.8167], ["O", 0.8974, 0.3768, 0.4615], ["O", 0.5464, 0.548, 0.6626], ["Si", 0.1653, 0.6064, 0.7109], ["O", 0.9574, 0.4689, 0.6418], ["O", 0.46, 0.5558, 0.8658], ["O", 0.0268, 0.3481, 0.5562], ["O", 0.8708, 0.2478, 0.7477], ["O", 0.7773, 0.5775, 0.5193], ["O", 0.8044, 0.4325, 0.9842], ["O", 0.6038, 0.6361, 0.5496], ["O", 0.5495, 0.2681, 0.8607], ["O", 0.0524, 0.6824, 0.7036], ["O", 0.6204, 0.1181, 0.5369], ["O", 0.281, 0.8553, 0.581], ["O", 0.8981, 0.0955, 0.8054], ["Si", 0.8485, 0.2237, 0.7953], ["O", 0.9927, 0.9129, 0.8398], ["O", 0.1281, 0.1426, 0.0006], ["O", 0.1221, 0.176, 0.8411], ["Si", 0.4784, 0.4264, 0.6659], ["O", 0.998, 0.3032, 0.9556], ["O", 0.6786, 0.5377, 0.9276], ["Si", 0.9754, 0.0268, 0.6864], ["O", 0.7855, 0.7315, 0.5843], ["O", 0.6204, 0.3328, 0.9541], ["Si", 0.6733, 0.8589, 0.8793], ["O", 0.746, 0.7088, 0.7941], ["O", 0.1833, 0.4901, 0.5898], ["O", 0.9045, 0.757, 0.6495], ["O", 0.4288, 0.2337, 0.5203], ["Si", 0.8914, 0.8615, 0.9348], ["O", 0.6829, 0.7287, 0.6571], ["O", 0.0358, 0.9613, 0.5645], ["O", 0.2834, 0.6805, 0.7083], ["O", 0.0215, 0.9258, 0.4865], ["O", 0.084, 0.9859, 0.7734], ["Si", 0.2563, 0.7933, 0.6227], ["O", 0.5804, 0.7434, 0.9522]]}, "structure_after_r2scan": {"lattice_angstrom": [[11.592, 0.0, 0.0], [0.0, 11.592, 0.0], [0.0, 0.0, 33.465]], "sites_fractional": [["Ge", 0.9903, 0.9699, 0.4345], ["Ge", 0.202, 0.2108, 0.4322], ["Ge", 0.0044, 0.4626, 0.4345], ["Ge", 0.2729, 0.7529, 0.4345], ["Ge", 0.4619, 0.9653, 0.4353], ["Ge", 0.768, 0.2983, 0.4447], ["Ge", 0.4907, 0.5001, 0.4298], ["Ge", 0.7529, 0.7804, 0.4326], ["Ge", 0.119, 0.3581, 0.3861], ["Sn", 0.3708, 0.1243, 0.3915], ["Ge", 0.1222, 0.8615, 0.3919], ["Sn", 0.3798, 0.6325, 0.382], ["Ge", 0.6271, 0.3753, 0.3934], ["Sn", 0.8641, 0.1264, 0.3999], ["Ge", 0.6163, 0.8794, 0.3901], ["Sn", 0.8785, 0.6215, 0.3972], ["Ge", 0.9904, 0.2424, 0.3462], ["Ge", 0.2423, 0.9907, 0.3474], ["Ge", 0.0017, 0.7463, 0.3471], ["Ge", 0.2419, 0.4905, 0.3457], ["Ge", 0.5063, 0.2521, 0.3478], ["Ge", 0.7431, 0.0026, 0.3485], ["Ge", 0.5108, 0.7626, 0.3424], ["Ge", 0.7474, 0.498, 0.3485], ["Ge", 0.125, 0.125, 0.3045], ["Ge", 0.375, 0.375, 0.3045], ["Ge", 0.125, 0.625, 0.3045], ["Ge", 0.375, 0.875, 0.3045], ["Ge", 0.625, 0.125, 0.3045], ["Ge", 0.875, 0.375, 0.3045], ["Ge", 0.625, 0.625, 0.3045], ["Ge", 0.875, 0.875, 0.3045], ["Ge", 0.0041, 0.9959, 0.2627], ["Ge", 0.2459, 0.2541, 0.2627], ["Ge", 0.0041, 0.4959, 0.2627], ["Ge", 0.2459, 0.7541, 0.2627], ["Ge", 0.5041, 0.9959, 0.2627], ["Ge", 0.7459, 0.2541, 0.2627], ["Ge", 0.5041, 0.4959, 0.2627], ["Ge", 0.7459, 0.7541, 0.2627], ["Ge", 0.125, 0.375, 0.2179], ["Sn", 0.375, 0.125, 0.2179], ["Ge", 0.125, 0.875, 0.2179], ["Sn", 0.375, 0.625, 0.2179], ["Ge", 0.625, 0.375, 0.2179], ["Sn", 0.875, 0.125, 0.2179], ["Ge", 0.625, 0.875, 0.2179], ["Sn", 0.875, 0.625, 0.2179], ["Ge", 0.0041, 0.2541, 0.1732], ["Ge", 0.2459, 0.9959, 0.1732], ["Ge", 0.0041, 0.7541, 0.1732], ["Ge", 0.2459, 0.4959, 0.1732], ["Ge", 0.5041, 0.2541, 0.1732], ["Ge", 0.7459, 0.9959, 0.1732], ["Ge", 0.5041, 0.7541, 0.1732], ["Ge", 0.7459, 0.4959, 0.1732], ["Ge", 0.125, 0.125, 0.1313], ["Ge", 0.375, 0.375, 0.1313], ["Ge", 0.125, 0.625, 0.1313], ["Ge", 0.375, 0.875, 0.1313], ["Ge", 0.625, 0.125, 0.1313], ["Ge", 0.875, 0.375, 0.1313], ["Ge", 0.625, 0.625, 0.1313], ["Ge", 0.875, 0.875, 0.1313], ["Ge", 0.0028, 0.9985, 0.0866], ["Ge", 0.2594, 0.2363, 0.0895], ["Ge", 0.008, 0.4944, 0.0914], ["Ge", 0.2413, 0.759, 0.0879], ["Ge", 0.5019, 0.0014, 0.0868], ["Ge", 0.7476, 0.2513, 0.0929], ["Ge", 0.4903, 0.511, 0.0901], ["Ge", 0.7536, 0.7542, 0.0888], ["Ge", 0.1407, 0.373, 0.0532], ["Sn", 0.3551, 0.0952, 0.033], ["Ge", 0.1572, 0.9088, 0.0426], ["Sn", 0.3787, 0.6515, 0.0372], ["Ge", 0.6191, 0.375, 0.0574], ["Sn", 0.8816, 0.1477, 0.0427], ["Ge", 0.6404, 0.8868, 0.0453], ["Sn", 0.903, 0.6391, 0.045], ["Ge", 0.0333, 0.2666, 0.0013], ["Ge", 0.1942, 0.0623, 0.957], ["Ge", 0.0475, 0.7511, 0.9953], ["Ge", 0.2874, 0.4604, 0.0099], ["Ge", 0.5267, 0.2849, 0.996], ["Ge", 0.7487, 0.0195, 0.9993], ["Ge", 0.5077, 0.815, 0.9928], ["Ge", 0.7349, 0.5098, 0.0219], ["O", 0.2163, 0.0109, 0.521], ["O", 0.4137, 0.0383, 0.5569], ["O", 0.6441, 0.3019, 0.5751], ["O", 0.3672, 0.2297, 0.7484], ["O", 0.2515, 0.5558, 0.9032], ["Si", 0.7476, 0.8589, 0.7934], ["O", 0.39, 0.3664, 0.902], ["O", 0.911, 0.3246, 0.8179], ["O", 0.5907, 0.7505, 0.8675], ["O", 0.3345, 0.1773, 0.8616], ["O", 0.2429, 0.907, 0.7237], ["O", 0.3717, 0.7686, 0.848], ["O", 0.1204, 0.3263, 0.628], ["O", 0.0218, 0.5142, 0.9227], ["Si", 0.3259, 0.8178, 0.7007], ["O", 0.3243, 0.4413, 0.7763], ["O", 0.028, 0.1368, 0.708], ["O", 0.1127, 0.0915, 0.436], ["O", 0.1592, 0.5205, 0.6665], ["Si", 0.6552, 0.2734, 0.6223], ["O", 0.2966, 0.0399, 0.7841], ["Si", 0.4852, 0.1063, 0.5217], ["O", 0.4594, 0.8172, 0.7161], ["O", 0.7475, 0.9298, 0.6231], ["Si", 0.0523, 0.3126, 0.8266], ["Si", 0.5477, 0.924, 0.7229], ["O", 0.8449, 0.9755, 0.9606], ["O", 0.7554, 0.5231, 0.5967], ["O", 0.6308, 0.6412, 0.727], ["Si", 0.8112, 0.4666, 0.6363], ["Si", 0.9591, 0.9854, 0.7962], ["Si", 0.4067, 0.1096, 0.7684], ["O", 0.2422, 0.2809, 0.5615], ["Si", 0.4838, 0.6858, 0.8461], ["O", 0.0002, 0.1714, 0.5901], ["O", 0.7083, 0.9142, 0.8345], ["O", 0.4925, 0.0359, 0.4809], ["O", 0.5048, 0.1295, 0.8014], ["O", 0.5636, 0.5355, 0.4753], ["O", 0.6854, 0.2987, 0.4909], ["O", 0.6406, 0.0817, 0.9676], ["Si", 0.5787, 0.6045, 0.9532], ["O", 0.4613, 0.9421, 0.9645], ["Si", 0.9669, 0.2251, 0.5468], ["O", 0.8304, 0.2237, 0.5429], ["Si", 0.7265, 0.4141, 0.9408], ["Si", 0.7281, 0.6193, 0.5629], ["O", 0.0064, 0.9103, 0.9112], ["Si", 0.015, 0.7966, 0.6695], ["O", 0.0234, 0.1425, 0.5133], ["O", 0.1814, 0.9958, 0.8664], ["O", 0.1192, 0.4857, 0.4694], ["Si", 0.2061, 0.5033, 0.7898], ["O", 0.5282, 0.3498, 0.784], ["Si", 0.621, 0.7032, 0.7688], ["O", 0.595, 0.9644, 0.9], ["O", 0.8462, 0.8945, 0.4427], ["O", 0.9918, 0.9032, 0.6999], ["O", 0.6074, 0.5784, 0.9999], ["O", 0.3573, 0.4516, 0.6388], ["O", 0.8259, 0.3811, 0.9086], ["O", 0.2234, 0.2547, 0.4826], ["O", 0.3328, 0.8564, 0.6547], ["Si", 0.3035, 0.3033, 0.5176], ["O", 0.8581, 0.9108, 0.7723], ["O", 0.1438, 0.5403, 0.7473], ["O", 0.4734, 0.0324, 0.7351], ["O", 0.7635, 0.5328, 0.6757], ["O", 0.468, 0.1448, 0.9227], ["Si", 0.654, 0.6179, 0.6797], ["Si", 0.7168, 0.0268, 0.656], ["O", 0.7743, 0.3326, 0.6383], ["O", 0.786, 0.832, 0.9022], ["O", 0.2091, 0.0617, 0.5979], ["Si", 0.6943, 0.2389, 0.5346], ["Si", 0.6415, 0.6261, 0.4995], ["O", 0.194, 0.4547, 0.9681], ["O", 0.8309, 0.0609, 0.6809], ["O", 0.6271, 0.8576, 0.76], ["Si", 0.2553, 0.5344, 0.6249], ["O", 0.6628, 0.7436, 0.4749], ["Si", 0.2015, 0.1368, 0.8705], ["Si", 0.3835, 0.5064, 0.9031], ["O", 0.5469, 0.3308, 0.6456], ["O", 0.1207, 0.804, 0.6374], ["O", 0.4496, 0.5595, 0.9417], ["Si", 0.4162, 0.3595, 0.7551], ["Si", 0.2056, 0.9447, 0.7688], ["Si", 0.4347, 0.2396, 0.888], ["O", 0.2687, 0.6517, 0.4759], ["O", 0.3032, 0.4447, 0.5156], ["O", 0.0322, 0.3374, 0.8761], ["O", 0.4463, 0.4109, 0.7113], ["O", 0.2888, 0.6649, 0.6187], ["O", 0.1434, 0.6763, 0.9617], ["Si", 0.0552, 0.4105, 0.6585], ["O", 0.1274, 0.4311, 0.8187], ["Si", 0.0007, 0.2551, 0.7333], ["Si", 0.1411, 0.359, 0.5802], ["O", 0.345, 0.4507, 0.4426], ["Si", 0.0811, 0.8997, 0.8709], ["O", 0.3978, 0.3683, 0.9927], ["O", 0.1455, 0.7753, 0.8659], ["Si", 0.1489, 0.5533, 0.9378], ["Si", 0.0754, 0.0111, 0.5172], ["Si", 0.9678, 0.3838, 0.9144], ["Si", 0.0686, 0.053, 0.598], ["Si", 0.2412, 0.7459, 0.8322], ["O", 0.0228, 0.0159, 0.6406], ["Si", 0.5404, 0.032, 0.9386], ["O", 0.3693, 0.8567, 0.4543], ["O", 0.9236, 0.7637, 0.9622], ["O", 0.1777, 0.1656, 0.917], ["O", 0.0218, 0.3589, 0.7003], ["O", 0.0753, 0.2747, 0.7719], ["Si", 0.7751, 0.7937, 0.6258], ["O", 0.518, 0.6695, 0.7978], ["Si", 0.5743, 0.2466, 0.8133], ["O", 0.6601, 0.1378, 0.6347], ["Si", 0.2566, 0.5114, 0.4753], ["O", 0.6308, 0.9632, 0.6879], ["Si", 0.2833, 0.9938, 0.5631], ["O", 0.216, 0.8299, 0.7947], ["O", 0.708, 0.2291, 0.8041], ["O", 0.238, 0.6193, 0.8136], ["O", 0.8961, 0.3761, 0.4588], ["O", 0.541, 0.5567, 0.6617], ["Si", 0.1565, 0.6136, 0.7079], ["O", 0.9506, 0.477, 0.637], ["O", 0.4524, 0.5609, 0.8641], ["O", 0.027, 0.3526, 0.5519], ["O", 0.8631, 0.2503, 0.7452], ["O", 0.771, 0.5834, 0.5178], ["O", 0.7996, 0.4338, 0.9817], ["O", 0.5952, 0.6409, 0.5467], ["O", 0.5471, 0.2659, 0.8599], ["O", 0.0443, 0.689, 0.6993], ["O", 0.6192, 0.1212, 0.535], ["O", 0.2792, 0.8595, 0.5784], ["O", 0.8962, 0.1047, 0.8046], ["Si", 0.8423, 0.2302, 0.7931], ["O", 0.9851, 0.9121, 0.8357], ["O", 0.1266, 0.1457, 0.9955], ["O", 0.122, 0.1905, 0.8362], ["Si", 0.4742, 0.4345, 0.6649], ["O", 0.992, 0.3029, 0.953], ["O", 0.6723, 0.5388, 0.9256], ["Si", 0.9677, 0.0342, 0.6839], ["O", 0.7747, 0.7392, 0.5818], ["O", 0.6154, 0.3325, 0.9521], ["Si", 0.668, 0.8633, 0.879], ["O", 0.7423, 0.7183, 0.7924], ["O", 0.182, 0.4929, 0.5872], ["O", 0.8995, 0.7682, 0.6453], ["O", 0.4263, 0.2352, 0.5176], ["Si", 0.8875, 0.8691, 0.9337], ["O", 0.6787, 0.7351, 0.6553], ["O", 0.0338, 0.966, 0.562], ["O", 0.2753, 0.6862, 0.705], ["O", 0.0299, 0.9261, 0.4839], ["O", 0.0757, 0.9928, 0.7703], ["Si", 0.2521, 0.7998, 0.6204], ["O", 0.5776, 0.745, 0.9509]]}, "definitions": "The barrier for holes is the channel's valence edge less the insulator's, and that for electrons is the insulator's conduction edge less the channel's. By our own rule, the glass's valence edge passes over one filled level for every 20 anions, which in oxides usually puts it 0.2 to 0.7 eV under the highest, and with nitrogen can put it further. Its conduction edge passes over up to as many empty levels that are spread over fewer than ten atoms.", "notes_on_the_results": {"caveats": ["The channel has next to no gap in this calculation, and any that the real one has would lower the barrier for electrons."]}, "run_times": ["r²SCAN and HSE06 on the channel's crystal in our DFT code (8 atoms): 55 s on 16 vCPUs (Intel Xeon).", "melt, quench and vibrations of the glass with PET-MAD, 6 runs (117 atoms): 2,438 to 2,602 s each on 4 vCPUs (AMD EPYC).", "r²SCAN relaxation of the glass in our DFT code, 6 runs (117 atoms): 114 to 294 s each on 16 vCPUs (AMD EPYC, Intel Xeon).", "levels of the glass in our DFT code, once with HSE06 and twice with dielectric-dependent PBE0, 6 runs (117 atoms): 205 to 374 s each on 16 vCPUs (AMD EPYC, Intel Xeon).", "melt and quench of the insulator on the channel with PET-MAD, 10 runs (251 atoms): 525 to 2,206 s each on 16 vCPUs (AMD EPYC, Intel Xeon).", "r²SCAN relaxation of the stack in our DFT code, 10 runs (251 atoms): 273 to 662 s each on 16 vCPUs (AMD EPYC, Intel Xeon)."]}